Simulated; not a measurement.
{"property": "formation energy and charge levels of a defect in a 2D semiconductor or insulator", "host": "monolayer ZrNCl (β)", "formula": "ZrNCl", "defect": "an adatom of Au", "symbol": "Au_ad", "series": ["Adatoms on monolayer ZrNCl, with what is put in changing", "Monolayers with Au as an adatom, with the host changing"], "method": "Plane-wave PAW DFT in our DFT code, on a free-standing monolayer that repeats only in its plane, with no symmetry and no vibrations. r²SCAN+rVV10 made 102 rough relaxations in a cell of 72 sites at one k-point, from different sites, remade bonds, random moves and net spins, and from the lowest neutral shapes among 120 relaxations in the learned potential PET-MAD and in another. r²SCAN+rVV10 relaxed the lowest few at each charge in the main cell of 162 sites at Γ, and HSE06, which has no dispersion here, relaxed the lowest few of those, and each charge's shape at the next. r²SCAN+rVV10 also tried HSE06's lowest. rev-vdW-DF2 relaxed only r²SCAN+rVV10's lowest, or failing that HSE06's. Each of these three functionals has its own lattice, which is held. Forces were brought under 0.025 eV/Å. The charges from −2 to +2 were tried. The screened hybrid is a single point on HSE06's structure. It is r²SCAN with a share of exact exchange that follows the sheet's calculated screening, from 16% at short range to 100% at long range. Spin–orbit coupling is only in the values that name it, which are single points with any moment along the normal. Each listed charge's lowest state in the main cell was tested by our DFT code's search for lower electronic states. A charged cell is corrected to a lone defect by our own form of the dielectric-slab correction (after Komsa and others, Phys. Rev. X 4, 031044), with r²SCAN+rVV10's static polarisabilities and the far atoms' potentials.", "lab_check_and_known_error": "This kind missed its lab check for levels, sites and ionisation energies, and passed it for the type of doping. The levels were measured by tunnelling in Mo and W dichalcogenides on substrates, while these sheets are free, and are themselves uncertain by 0.1 to 0.35 eV. With spin–orbit shifts added, HSE06's one-electron levels missed 21 measured depths by 0.30 eV on average (14% of the gap, against a mark of 10%), mostly by being shallower, and ordered 87% of clearly different pairs rightly. Its charge transition levels missed 12 by 0.29 eV (15%), the screened hybrid's by 0.27 (14%), and both ordered only 55% rightly. HSE06 had the measured type of doping in 24 of 26 cases, and the site, shape or spin in 10 of 14, some of them measured on thicker crystals, and two hosts' ionisation energies missed by 3% on average. Before doubtful measurements were set aside those were 25 of 29, 10 of 15 and, for three hosts, 6%. No formation energy was checked against a measurement. In r²SCAN+rVV10, and mostly in Mo and W dichalcogenides, a cell about twice as large moved formation energies and levels by 0.02 eV on average (under 1% of the mean energy or gap), though a shallow carrier's can move by 0.2. In that functional VASP repeated 49 formation energies to 0.02 eV on average (0.7% of their mean size), and 99 levels to under 0.01 eV (0.3% of the gap). In 59 cases from across this kind, a search with three times the starts found an HSE06 state that was over 0.1 eV lower (4% of a typical gap) at 10 of 195 charges, by up to 0.85 eV, though at none in a Mo or W dichalcogenide.", "definitions": "A defect counts as named while its guests stay near their sites and no other atom leaves its own by most of a bond. Other defects of the same atoms, such as swaps, weren't searched in full. Charge transition levels are thermodynamic, between the lowest shapes and spins found at each charge, and include the weakly screened energy of charging a sheet in vacuum. Of the band gaps, only the screened hybrid's and G₀W₀'s have that energy too, so a level just beyond another method's edge (a negative depth) can be inside a free sheet's gap. The screened hybrid's depths can be a few tenths of an eV too large, as its gap is mostly wider than G₀W₀'s and lacks spin–orbit coupling. A substrate or a dielectric would narrow the gap, and make donors and acceptors shallower. A carrier spreads over the cell if its mean weight on the outer half of the atoms is over 60% of that on all. A charge that is only such a carrier isn't counted, and a method that doesn't hold a charge has no value for its levels. A defect that is positive at mid-gap acts as a donor, and one that is negative as an acceptor, while a neutral one may still be a deep trap. There two charges are given where a level lies within 0.1 eV, and a neutral defect's spread carrier counts as given up. The screening length is 2π times the in-plane polarisability. One-electron levels are Kohn–Sham eigenvalues above that method's valence band, aligned by the far atoms with no charge correction. They're among the ten bands on either side of the last filled one, less those that spread over the cell. Without spin or spin–orbit coupling each holds two electrons. HSE06's solid reservoirs have r²SCAN+rVV10's cells, which are scaled to its own minimum unless they hold layers, chains or molecules. In a limit that is rich in one of the host's elements, the monolayer sets the other's, and no further compound is considered. A method in which the monolayer is unstable against its elements has no such limits. Heights count from the bent sheet, and nearest atoms are in Å from the defect's middle, with z along the normal. Moments are Hirshfeld's. A small v is a vacancy.", "notes": ["Au_ad(0) is counted, in r²SCAN+rVV10 and the runs that start from it, with another shape. There: One Au lies 0.76 Å beyond the sheet's outer plane of atoms, bridging two atoms, with 2 Cl at 2.28 Å and 1 Zr at 2.88 Å. Of the host's atoms, these have drawn apart: Cl–Zr from 2.75 to 3.48 Å and Cl–Zr from 2.75 to 3.51 Å.", "At the charge +2, r²SCAN+rVV10 didn't hold a further hole at the defect.", "At the charge -1, r²SCAN+rVV10 didn't hold a further electron at the defect.", "At the charge -2, r²SCAN+rVV10 didn't hold a further electron at the defect."], "host_values": {"lattice_constants_Å": {"HSE06": [3.604], "r²SCAN+rVV10": [3.604], "rev-vdW-DF2": [3.609]}, "bonds_in_HSE06_Å": {"Zr–N": [2.13, 2.15], "Zr–Cl": [2.75]}, "band_gap_eV": {"HSE06": 2.89, "screened hybrid": 3.88, "r²SCAN+rVV10": 2.19, "rev-vdW-DF2": 1.91, "r²SCAN+rVV10 with spin–orbit coupling": 2.19, "G₀W₀ from r²SCAN, on HSE06's structure": 3.54}, "valence_band_from_the_vacuum_eV": {"HSE06": -7.43, "screened hybrid": -7.97, "r²SCAN+rVV10": -6.95, "rev-vdW-DF2": -6.88, "r²SCAN+rVV10 with spin–orbit coupling": -6.95}, "static_screening_length_in_r²SCAN+rVV10_Å": 63.2, "carriers_trapped_by_the_perfect_sheet": {"about": "In the same cells and methods, the sheet with no defect was searched for a pair of holes or of electrons that traps itself, from joined atoms and broken bonds, and in HSE06 for a single carrier, from a few distortions. A positive depth means that they are lower trapped than in the band, and a negative one that the state is metastable. No barrier to trapping was calculated, and none of this was checked against a measurement.", "states": [{"carriers": "two holes", "structure_in_HSE06": "Of the host's atoms, these have drawn together: N–N from 2.69 to 1.55 Å.", "transition": "(+2/0)", "above_the_valence_band_eV": {"HSE06": -0.13, "screened hybrid": 0.3, "r²SCAN+rVV10": -0.67}}]}, "formation_energy_eV_per_formula_unit": {"HSE06": -5.98, "r²SCAN+rVV10": -6.49, "rev-vdW-DF2": -5.94}}, "formation_energy_when_neutral_eV": {"caution": "Some of these results are doubtful; see the notes after them.", "from fcc Au": {"HSE06": 2.88, "r²SCAN+rVV10": 3.44, "rev-vdW-DF2": 3.11}, "notes_on_the_results": {"caution": ["The defect overlaps its images, so this value depends on the cell's size. In r²SCAN+rVV10 it moves by +0.24 eV from Γ to the zone's boundary. In r²SCAN+rVV10 and rev-vdW-DF2 a carrier spreads over the cell, unlike in HSE06. At the charge 0, r²SCAN+rVV10 has another shape or spin than HSE06, and rev-vdW-DF2 starts from that."]}}, "energy_released_as_the_free_neutral_atom_joins_the_sheet_eV": {"HSE06": 0.03, "r²SCAN+rVV10": 0.37, "rev-vdW-DF2": 0.26}, "charge_with_the_Fermi_level_at_mid_gap": {"HSE06": "+1", "screened hybrid": "+1", "r²SCAN+rVV10": "+1", "rev-vdW-DF2": "+1"}, "charges_stable_within_the_gap": {"HSE06": [1, 0], "screened hybrid": [1, 0]}, "charge_transition_levels": [{"transition": "(+1/0)", "caution": "Some of these results are doubtful; see the notes after them.", "from_the_vacuum_eV": {"HSE06": -5.34, "screened hybrid": -5.24, "r²SCAN+rVV10": -5.11, "rev-vdW-DF2": -5.31, "r²SCAN+rVV10 with spin–orbit coupling": -5.11}, "above_the_valence_band_eV": {"HSE06": 2.09, "screened hybrid": 2.73, "r²SCAN+rVV10": 1.84, "rev-vdW-DF2": 1.56, "r²SCAN+rVV10 with spin–orbit coupling": 1.84}, "below_the_conduction_band_eV": {"HSE06": 0.8, "screened hybrid": 1.15, "r²SCAN+rVV10": 0.35, "rev-vdW-DF2": 0.35, "r²SCAN+rVV10 with spin–orbit coupling": 0.35}, "notes_on_the_results": {"caution": ["The defect overlaps its images, so this value depends on the cell's size. In r²SCAN+rVV10 it moves by +0.24 eV from Γ to the zone's boundary. In r²SCAN+rVV10, rev-vdW-DF2 and r²SCAN+rVV10 with spin–orbit coupling a carrier spreads over the cell, unlike in HSE06. At the charge 0, r²SCAN+rVV10 has another shape or spin than HSE06, and rev-vdW-DF2 starts from that."]}}], "agreement_of_the_methods": "HSE06, r²SCAN+rVV10 and rev-vdW-DF2 agree on the sign of the formation energy from the elements, and span 0.56 eV, or 16% of the largest. HSE06, screened hybrid, r²SCAN+rVV10 and rev-vdW-DF2 agree on its charge at mid-gap. From the vacuum, the 4 functionals' (+1/0) levels span 0.23 eV, or 8% of HSE06's gap.", "states": [{"charge": 1, "method": "HSE06", "net_spin_μB": 0, "structure": "One Au lies 0.83 Å beyond the sheet's outer plane of atoms, bridging two atoms, with 2 Cl at 2.28 Å and 1 Zr at 2.94 Å. Of the host's atoms, these have drawn apart: Cl–Zr from 2.75 to 3.47 Å (×2).", "Bader_charges_e": ["Au +0.33"], "one_electron_levels_in_the_gap_eV": {"HSE06": [], "r²SCAN+rVV10 with spin–orbit coupling": []}, "charge_correction_eV": 0.93, "nearest_atoms": ["Au 0.00 0.00 3.99", "Cl 0.99 2.02 3.60", "Cl -1.25 -1.87 3.60", "Zr 0.93 -0.54 1.25", "N -0.88 0.51 0.98", "Cl 2.70 -1.56 3.12", "Cl -2.76 1.60 3.14", "Zr -0.95 2.64 1.34", "Zr -2.77 -0.50 1.34", "N 2.66 0.57 0.91", "N 0.83 -2.59 0.91"], "next_states_found": [{"higher_by_eV": {"HSE06": 0.5}, "net_spin_μB": 0, "structure": "One Au lies 1.61 Å beyond the sheet's outer plane of atoms, in line with a site of N along the normal, with 3 Cl at 2.59 Å."}]}, {"charge": 0, "method": "HSE06", "net_spin_μB": 1, "structure": "One Au lies 3.04 Å beyond the sheet's outer plane of atoms, in line with a site of N along the normal, with 3 Cl at 3.64, 3.68 and 3.73 Å. No covalent bond's length joins the Au to the sheet.", "largest_moments_μB": ["Au 0.93"], "Bader_charges_e": ["Au +0.01"], "one_electron_levels_in_the_gap_eV": {"HSE06": ["1.29: up, filled, 92% on Au, 7% on Cl"], "r²SCAN+rVV10 with spin–orbit coupling": []}, "nearest_atoms": ["Au 0.00 0.00 6.14", "Cl -1.71 1.05 3.10", "Cl 0.09 -2.07 3.10", "Cl 1.89 1.05 3.10", "Cl -3.51 -2.07 3.10", "Cl 0.09 4.17 3.10"], "next_states_found": [{"higher_by_eV": {"HSE06": 0.39}, "net_spin_μB": 1, "structure": "One Au lies 0.82 Å beyond the sheet's outer plane of atoms, bridging two atoms, with 2 Cl at 2.28 Å and 1 Zr at 2.94 Å. Of the host's atoms, these have drawn apart: Cl–Zr from 2.75 to 3.50 Å and Cl–Zr from 2.75 to 3.51 Å."}]}], "lowest_neutral_shapes_of_the_search": [{"method": "r²SCAN+rVV10, roughly, in the small cell", "above_the_lowest_eV": 0.0, "net_spin_μB": 1, "structure": "One Au lies 2.29 Å beyond the sheet's outer plane of atoms, in line with a site of N along the normal, with 3 Cl at 3.06, 3.08 and 3.13 Å."}, {"method": "r²SCAN+rVV10, roughly, in the small cell", "above_the_lowest_eV": 0.0, "net_spin_μB": 1, "structure": "One Au lies 2.33 Å beyond the sheet's outer plane of atoms, leaning from its nearest atom, with 1 Cl at 2.92 Å."}, {"method": "r²SCAN+rVV10, roughly, in the small cell", "above_the_lowest_eV": 0.01, "net_spin_μB": 1, "structure": "One Au lies 2.31 Å beyond the sheet's outer plane of atoms, in line with a site of Zr along the normal, with 3 Cl at 3.04, 3.06 and 3.21 Å and 1 Zr at 4.10 Å."}, {"method": "r²SCAN+rVV10, roughly, in the small cell", "above_the_lowest_eV": 0.01, "net_spin_μB": 1, "structure": "One Au lies 2.32 Å beyond the sheet's outer plane of atoms, leaning from its nearest atom, with 1 Cl at 2.82 Å."}], "run_times": ["r²SCAN+rVV10 single point in our DFT code (72 atoms): 18 s on 4 vCPUs (AMD EPYC).", "r²SCAN+rVV10 rough relaxations of the search, up to eight in turn, in our DFT code, 18 runs (73 atoms): 117 to 9,531 s each on 4 vCPUs (AMD EPYC, AMD EPYC 9755).", "relaxations with a learned potential, and not DFT (73 atoms): 8 s on one shared H100.", "relaxations with the learned potential PET-MAD, and not DFT (73 atoms): 193 s on 16 vCPUs (AMD EPYC).", "r²SCAN+rVV10 single point in our DFT code, 4 runs (162 to 163 atoms): 46 to 302 s each on 16 vCPUs (AMD EPYC, AMD EPYC 9755, Intel Xeon Platinum 8259CL).", "r²SCAN+rVV10 relaxation in our DFT code, 12 runs (163 atoms): 174 to 6,598 s each on 16 vCPUs (AMD EPYC 9755, Intel Xeon 6975P-C, Intel Xeon Platinum 8375C, Intel Xeon Platinum 8488C).", "HSE06 single point in our DFT code (162 atoms): 19 s on one H200.", "HSE06 relaxation in our DFT code, 5 runs (163 atoms): 15 to 31 s each on one H100.", "HSE06 search for a lower electronic state in our DFT code, 2 runs (163 atoms): 49 to 62 s each on one H100.", "r²SCAN+rVV10 search for a lower electronic state in our DFT code, 3 runs (163 atoms): 418 to 495 s each on 16 vCPUs (AMD EPYC 9755).", "screened hybrid single point in our DFT code (162 atoms): 34 s on one H200.", "screened hybrid single point with a search for a lower electronic state in our DFT code, 2 runs (163 atoms): 54 to 122 s each on one H100.", "rev-vdW-DF2 single point in our DFT code (162 atoms): 36 s on 16 vCPUs (AMD EPYC).", "rev-vdW-DF2 relaxation with a search for a lower electronic state in our DFT code, 2 runs (163 atoms): 177 to 493 s each on 16 vCPUs (AMD EPYC 9755).", "r²SCAN+rVV10 spin–orbit single point in our DFT code (162 atoms): 17 s on one H200.", "r²SCAN+rVV10 spin–orbit single point with a search for a lower electronic state in our DFT code, 2 runs (163 atoms): 25 to 38 s each on one H100."]}